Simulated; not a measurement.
{"formula": "La(OH)2I", "space_group": "P2_1/m", "property": "relaxed structure and formation energy", "method": {"name": "r²SCAN", "program": "dft", "known_error": "On oxides and halides in our tests, it missed measured formation enthalpies by 0.07 eV per atom and volumes by 1% on average. Its competing phases and elements may have used any of our builds. Put on one zero, their energies agreed within 0.13 meV per atom in nine of ten, but about one magnetic run in fifty ended in another state."}, "notes": ["A learned potential took the relaxation's first steps, and DFT finished it. No distortion of lower symmetry was looked for, except any that an order of spins or orbitals brings, so the crystal may be unstable against one.", "The values with spin–orbit coupling rest on a further run, with no atom moved. All the others leave it out.", "The hull is built from a list of measured and predicted phases of these elements, in the same method. Most of those were relaxed by a learned potential and then loosely by DFT, which in a few left the potential's cell as it was.", "The formation energy leaves out zero-point energy, which matters with so much hydrogen.", "A label such as O1 counts that element's sites, in the structure's order.", "Our list of phases has no other structure of this formula, so none was compared.", "The gap in r²SCAN is typically 20 to 30% too narrow, by our tests.", "With spin–orbit coupling a gap in r²SCAN is usually too narrow, so it needn't be nearer the real one than the gap without."], "structure": {"cell": {"a": 6.574, "b": 4.114, "c": 7.638, "beta": 113.27}, "sites": [["La", "2e", 0.1961, 0.25, 0.3904], ["O", "2e", 0.0637, 0.25, 0.6492], ["O", "2e", 0.6036, 0.25, 0.4341], ["H", "2e", 0.1772, 0.25, 0.7774], ["H", "2e", 0.5992, 0.25, 0.3059], ["I", "2e", 0.7233, 0.25, 0.936]], "relaxed_in": "r²SCAN", "before_relaxation": {"source": "a calculated one, made by putting other elements into a structure from the Materials Project or the Crystallography Open Database and relaxing it with the learned potential PET-OMat", "space_group": "P2_1/m", "cell": {"a": 6.586, "b": 4.104, "c": 7.594, "beta": 112.12}, "sites": [["La", "2e", 0.1966, 0.25, 0.3879], ["O", "2e", 0.0577, 0.25, 0.6476], ["O", "2e", 0.6008, 0.25, 0.431], ["H", "2e", 0.171, 0.25, 0.7765], ["H", "2e", 0.5975, 0.25, 0.3008], ["I", "2e", 0.7295, 0.25, 0.9486]]}}, "values": {"formation_energy_eV_per_atom": -2.084, "energy_above_hull_meV_per_atom": 0, "cohesive_energy_eV_per_atom": 4.67, "band_gap_eV": 3.38, "gap_is_direct": true, "least_direct_gap_eV": 3.38, "density_g_per_cm3": 5.25, "volume_Å3_per_atom": 15.82, "magnetic_order": "none", "formation_energy_with_spin_orbit_eV_per_atom": -2.08, "band_gap_with_spin_orbit_eV": 3.07, "least_direct_gap_with_spin_orbit_eV": 3.07, "dimensions_of_bonding": 3, "is_polar": false, "nearest_neighbours_Å": {"O–H": 0.97, "La–O": 2.45, "H–I": 2.88}, "neighbours": {"La": "6 O at 2.45 to 2.61 Å and 3 I (2 at 3.43 and 1 at 3.63 Å) [1 more I at 4.24 Å]", "O1": "1 H at 0.97 Å and 3 La (1 at 2.45 and 2 at 2.61 Å)", "O2": "1 H at 0.97 Å and 3 La (2 at 2.52 and 1 at 2.57 Å)", "H1": "1 O at 0.97 Å, facing 2 I at 2.88 Å (O–H···I 128°)", "H2": "1 O at 0.97 Å, facing 2 I at 3.01 Å (O–H···I 111°)", "I": "2 H at 2.88 Å (bonded to other atoms) and 3 La (2 at 3.43 and 1 at 3.63 Å)"}, "lowest_mixture_of_other_formulas": [{"formula": "LaI3·9H2O", "space_group": "Pmmn", "share_of_atoms": 0.431, "formation_energy_eV_per_atom": -1.174, "structure_is_by_analogy": true}, {"formula": "LaOI", "space_group": "P4/nmm", "share_of_atoms": 0.375, "formation_energy_eV_per_atom": -3.075, "structure_is_from": "the Materials Project"}, {"formula": "La(OH)3", "space_group": "P6_3/m", "share_of_atoms": 0.194, "formation_energy_eV_per_atom": -2.086, "structure_is_from": "the Materials Project"}], "energy_above_that_mixture_meV_per_atom": -20}, "notes_on_the_results": {"notes": ["Through its 6 O and 3 I, La shares faces with 2 La, and edges with 6 La.", "The formation energy is relative to double hcp La, O₂ molecules, H₂ molecules and solid I₂.", "The relaxed crystal is itself among the listed phases, one built by analogy with a form of NdO₂H₂Cl.", "No moments survive from a start with parallel spins.", "The band gap is direct, at Γ."]}, "run_times": {"relaxation_and_ground_state": ["The learned potential PET-MAD, first guess at the structure, which DFT may not use (12 atoms): 13 s on 4 vCPUs (AMD EPYC).", "r²SCAN single point, 3 runs (12 atoms): from 6 s (36 k-points) to 19 s (200 k-points) on 4 vCPUs (Intel Xeon), summing to 37 s.", "r²SCAN relaxation (12 atoms, 48 k-points, 6 steps): 13 s on 4 vCPUs (Intel Xeon).", "r²SCAN single point with band energies (12 atoms, 48 k-points, bands at 120 k-points): 9 s on 16 vCPUs (Intel Xeon).", "r²SCAN single point with band energies (12 atoms, 48 k-points, bands at 16 k-points): 8 s on 4 vCPUs (Intel Xeon).", "r²SCAN+SOC single point with band energies, 2 runs (12 atoms, 36 k-points): 7 s (bands at 12 k-points) and 19 s (with a search for the band edges over many further k-points) on 16 vCPUs (Intel Xeon).", "Together these used 14 vCPU-minutes."]}}